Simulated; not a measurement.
{"formula": "HgAs2O6", "space_group": "P-31m", "property": "orbital make-up of the electronic states", "method": {"name": "r²SCAN, with Löwdin's projections of the states", "program": "our DFT code", "known_error": "In our tests on 61 crystals, our DFT code and VASP agreed within 0.05 eV on a centre and 1 point on a share nine times in ten, but another choice of orbitals often changes a share by 10 to 60% of itself, and typically moves a centre by 0.1 eV, or by 0.3 for an early metal's d and 0.7 for a metal's p."}, "notes": ["Our DFT code projects the states on free atoms' orbitals, made orthogonal by Löwdin's method, and our own script averages over energy, so counts and shares are approximate.", "A shell's centre is the mean energy of the middle 80% of its filled states, over all its element's atoms, and its marks are the means around their 10% and 90% points. Its count includes its share of the bonds, so a formally empty shell has one too.", "What a shell has below the lowest energy that is counted, as in the 2s bands of N, O and F, is left out, so its count can be short.", "Energies are from the valence-band top, and states are counted down to −12 eV, or −17 for Hg 5d and As 4s. A shell may have gaps between its marks, so its centre is a mean and needn't be a level. Weight in a distant band can pull a mark far out, and the centre too.", "The shares of the highest filled and the lowest empty state are means over any states that are degenerate with them. Those within 0.3 eV can differ, since a flatter band nearby can outweigh that state.", "These states are calculated without spin–orbit coupling, which would split Hg 5d.", "The remaining notes are on the crystal's structure and ground state.", "The gap in r²SCAN is typically 20 to 30% too narrow, by our tests."], "caution": "Some of these results are doubtful; see the notes after them.", "structure": {"cell": {"a": 4.87, "c": 5.039}, "sites": [["Hg", "1a", 0, 0, 0], ["As", "2d", "1/3", "2/3", 0.5], ["O", "6k", 0.379, 0, 0.2968]], "relaxed_in": "r²SCAN", "starting_structure": "a measured one from the Crystallography Open Database"}, "values": {"filled_shells": {"Hg 5d": {"electrons_per_atom": 9.9, "centre_eV": -4.27, "lower_mark_eV": -5.7, "upper_mark_eV": -1.9}, "As 4s": {"electrons_per_atom": 0.7, "centre_eV": -9.85, "lower_mark_eV": -11.6, "upper_mark_eV": -7.3}, "As 4p": {"electrons_per_atom": 1.2, "centre_eV": -5.65, "lower_mark_eV": -7.2, "upper_mark_eV": -3.3}, "O 2p": {"electrons_per_atom": 5.0, "centre_eV": -2.97, "lower_mark_eV": -7.0, "upper_mark_eV": -0.7}}, "shares_within_0.3_eV_of_the_valence_band_top_percent": {"O 2p": 76, "Hg 5d": 21, "the rest": 3}, "shares_within_0.3_eV_of_the_conduction_band_bottom_percent": {"As 4s": 21, "O 2p": 9, "the rest": 70}, "shares_of_the_highest_filled_state_percent": {"O 2p": 76, "Hg 5d": 21, "the rest": 2}, "shares_of_the_lowest_empty_state_percent": {"As 4s": 22, "O 2p": 4, "the rest": 74}}, "ground_state": {"method": "r²SCAN", "program": "our DFT code", "energy_above_hull_meV_per_atom": 0, "magnetic_order": "none"}, "notes_on_the_results": {"notes": ["The rest of the states lies in shells that aren't named, such as most elements' outer s, or in no orbital, as between the atoms. At the conduction-band bottom it is so large that the named shells are a poor description. Most metals' empty p shells aren't projected on, so their neighbours' counts and shares take in part of that weight."]}, "run_times": {"this_property": ["Our DFT code, r²SCAN single point with density of states (9 atoms, 180 k-points, 1,859-point k-mesh for the density of states): 7 s on 16 vCPUs (AMD EPYC)."]}}